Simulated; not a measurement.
{"formula": "BiCuO3", "space_group": "Pnma", "property": "phonon spectrum", "method": {"name": "harmonic phonons by finite displacements in r²SCAN", "program": "The DFT code for the forces and phonopy 4.13 for the interpolation, with our own scripts for the force constants and sums", "known_error": "In our tests of r²SCAN on insulators without moments, the highest optical frequency at Γ, without any longitudinal shift, was typically 1.3% from the measured one (91 crystals) and the entropy at 298 K 1.2% (62), with nine in ten within about 6 and 4%, but one soft polar mode was 30% too low."}, "notes": ["The force constants are from frozen waves at 8 distinct wavevectors, on a superlattice that is at least 10 Å across.", "The LO–TO splitting is from Born charges and ε∞ found by perturbation theory with r²SCAN.", "The optical frequencies at Γ are without the shift of the longitudinal modes.", "The sums over the modes are given whether or not the crystal survives to each temperature, and leave out anharmonicity and thermal expansion.", "An instability between the calculated wavevectors could be missed, as could a weak one to a uniform strain.", "The Debye temperature is that of a Debye spectrum with the same mean frequency, and can lie far from the usual one, which rests on the sound waves.", "The dispersion's lines are in the reciprocal axes of the conventional cell, and run from Γ up to the wave that doubles the primitive cell. A point with * is interpolated, which is least sure for the lowest branches, and can make a real mode imaginary. At ζ = 0 the longitudinal modes have their shift for that direction.", "Wavevectors q are in the reciprocal axes of the conventional cell.", "The vibrations are calculated without spin–orbit coupling, which can shift them with such heavy atoms.", "The remaining notes are on the crystal's structure and ground state.", "r²SCAN binds monovalent Cu in oxides too weakly against divalent Cu and the metal, by about 0.1 eV for each Cu atom in our test against measurement. So it makes Cu₂O unstable against CuO and Cu, though the real one is stable.", "r²SCAN puts Cu's and Ag's filled d levels too high, so such a compound's gap is typically 0.8 to 1.5 eV too narrow, and can close."], "caution": "The crystal's structure or ground state is in some doubt; see the notes after the results.", "values": {"has_imaginary_modes": false, "highest_frequency_cm-1": 704, "optical_frequencies_at_gamma_cm-1": [59, 72, 74, 77, 80, 95, 106, 106, 112, 114, 129, 143, 144, 147, 159, 170, 178, 180, 189, 201, 219, 222, 224, 241, 243, 244, 249, 287, 310, 325, 356, 389, 422, 434, 464, 468, 480, 503, 505, 515, 533, 543, 548, 548, 556, 582, 594, 596, 608, 610, 614, 627, 633, 647, 653, 663, 687], "highest_longitudinal_frequency_at_gamma_cm-1": 704, "frequencies_at_zone_boundary_cm-1": {"q = (1/2, 0, 0)": [35, 35, 50, 50, 59, 59, 74, 74, 100, 100, 112, 112, 128, 128, 131, 131, 151, 151, 175, 175, 198, 198, 216, 216, 225, 225, 241, 241, 243, 243, 299, 299, 344, 344, 423, 423, 427, 427, 475, 475, 508, 508, 529, 529, 544, 544, 554, 554, 587, 587, 600, 600, 623, 623, 623, 623, 656, 656, 687, 687], "q = (1/2, 0, 1/2)": [44, 44, 64, 64, 80, 80, 88, 88, 93, 93, 105, 105, 124, 124, 136, 136, 147, 147, 175, 175, 196, 196, 214, 214, 225, 225, 229, 229, 246, 246, 312, 312, 350, 350, 431, 431, 452, 452, 477, 477, 508, 508, 530, 530, 537, 537, 538, 538, 564, 564, 611, 611, 615, 615, 634, 634, 652, 652, 676, 676], "q = (0, 1/2, 1/2)": [49, 49, 67, 67, 74, 74, 98, 98, 99, 99, 126, 126, 142, 142, 151, 151, 166, 166, 168, 168, 169, 169, 194, 194, 222, 222, 225, 225, 249, 249, 260, 260, 367, 367, 405, 405, 472, 472, 475, 475, 498, 498, 507, 507, 552, 552, 568, 568, 585, 585, 589, 589, 619, 619, 633, 633, 653, 653, 679, 679], "q = (1/2, 1/2, 1/2)": [58, 58, 58, 58, 87, 87, 87, 87, 114, 114, 114, 114, 144, 144, 144, 144, 170, 170, 170, 170, 182, 182, 182, 182, 224, 224, 224, 224, 252, 252, 252, 252, 387, 387, 387, 387, 473, 473, 473, 473, 503, 503, 503, 503, 564, 564, 564, 564, 579, 579, 579, 579, 631, 631, 631, 631, 665, 665, 665, 665], "q = (1/2, 1/2, 0)": [59, 59, 59, 59, 81, 81, 81, 81, 117, 117, 117, 117, 140, 140, 140, 140, 172, 172, 172, 172, 182, 182, 182, 182, 227, 227, 227, 227, 254, 254, 254, 254, 398, 398, 398, 398, 480, 480, 480, 480, 519, 519, 519, 519, 537, 537, 537, 537, 586, 586, 586, 586, 625, 625, 625, 625, 668, 668, 668, 668], "q = (0, 1/2, 0)": [60, 60, 73, 73, 84, 84, 91, 91, 100, 100, 117, 117, 139, 139, 142, 142, 160, 160, 178, 178, 184, 184, 190, 190, 221, 221, 235, 235, 249, 249, 257, 257, 395, 395, 398, 398, 477, 477, 484, 484, 510, 510, 528, 528, 528, 528, 545, 545, 574, 574, 600, 600, 615, 615, 640, 640, 657, 657, 670, 670], "q = (0, 0, 1/2)": [60, 60, 66, 66, 74, 74, 85, 85, 93, 93, 112, 112, 116, 116, 132, 132, 153, 153, 175, 175, 189, 189, 217, 217, 226, 226, 230, 230, 245, 245, 315, 315, 347, 347, 430, 430, 452, 452, 479, 479, 508, 508, 529, 529, 534, 534, 539, 539, 571, 571, 604, 604, 623, 623, 627, 627, 651, 651, 681, 681]}, "dispersion_cm-1": {"(ζ, 0, 0)": {"ζ = 0": [0, 0, 0, 59, 72, 74, 77, 80, 95, 106, 106, 112, 114, 129, 143, 144, 147, 160, 170, 178, 180, 201, 219, 219, 222, 224, 241, 243, 244, 249, 287, 315, 325, 356, 389, 422, 434, 464, 468, 481, 503, 505, 515, 533, 548, 548, 548, 556, 582, 596, 598, 608, 610, 614, 627, 633, 647, 663, 687, 687], "ζ = 1/4*": [19, 27, 27, 54, 65, 74, 75, 75, 97, 104, 108, 115, 118, 126, 139, 142, 146, 156, 172, 177, 186, 202, 218, 218, 223, 224, 239, 243, 243, 247, 291, 308, 333, 353, 399, 423, 432, 451, 468, 480, 505, 513, 515, 533, 546, 546, 551, 556, 583, 593, 597, 605, 614, 618, 626, 630, 650, 661, 687, 687], "ζ = 1/2": [35, 35, 50, 50, 59, 59, 74, 74, 100, 100, 112, 112, 128, 128, 131, 131, 151, 151, 175, 175, 198, 198, 216, 216, 225, 225, 241, 241, 243, 243, 299, 299, 344, 344, 423, 423, 427, 427, 475, 475, 508, 508, 529, 529, 544, 544, 554, 554, 587, 587, 600, 600, 623, 623, 623, 623, 656, 656, 687, 687]}, "(0, ζ, 0)": {"ζ = 0": [0, 0, 0, 59, 72, 74, 77, 80, 95, 106, 112, 114, 117, 129, 143, 144, 147, 159, 178, 180, 188, 189, 201, 219, 224, 224, 241, 244, 249, 249, 287, 310, 325, 356, 389, 422, 434, 464, 480, 499, 503, 505, 515, 533, 543, 548, 548, 556, 582, 594, 596, 608, 614, 627, 633, 633, 647, 653, 663, 687], "ζ = 1/4*": [38, 38, 46, 72, 77, 83, 86, 88, 100, 106, 110, 112, 129, 130, 140, 140, 151, 160, 174, 183, 189, 193, 194, 215, 215, 224, 229, 240, 242, 246, 274, 293, 348, 373, 396, 437, 449, 450, 483, 502, 508, 511, 519, 521, 535, 538, 555, 557, 567, 591, 595, 602, 610, 628, 635, 636, 654, 655, 661, 682], "ζ = 1/2": [60, 60, 73, 73, 84, 84, 91, 91, 100, 100, 117, 117, 139, 139, 142, 142, 160, 160, 178, 178, 184, 184, 190, 190, 221, 221, 235, 235, 249, 249, 257, 257, 395, 395, 398, 398, 477, 477, 484, 484, 510, 510, 528, 528, 528, 528, 545, 545, 574, 574, 600, 600, 615, 615, 640, 640, 657, 657, 670, 670]}, "(0, 0, ζ)": {"ζ = 0": [0, 0, 0, 59, 72, 74, 77, 85, 95, 106, 106, 112, 114, 129, 144, 147, 159, 166, 170, 178, 180, 189, 201, 222, 223, 224, 241, 243, 244, 249, 310, 318, 325, 356, 389, 422, 434, 468, 474, 480, 503, 505, 519, 533, 543, 548, 548, 571, 582, 594, 596, 608, 610, 614, 627, 633, 647, 653, 663, 704], "ζ = 1/4*": [33, 36, 41, 72, 73, 78, 79, 84, 85, 105, 108, 114, 121, 124, 133, 143, 155, 156, 172, 178, 187, 188, 204, 224, 224, 225, 233, 243, 244, 245, 312, 317, 334, 354, 409, 425, 433, 475, 480, 481, 490, 513, 521, 534, 535, 539, 545, 561, 569, 586, 599, 609, 613, 619, 628, 630, 647, 659, 663, 697], "ζ = 1/2": [60, 60, 66, 66, 74, 74, 85, 85, 93, 93, 112, 112, 116, 116, 132, 132, 153, 153, 175, 175, 189, 189, 217, 217, 226, 226, 230, 230, 245, 245, 315, 315, 347, 347, 430, 430, 452, 452, 479, 479, 508, 508, 529, 529, 534, 534, 539, 539, 571, 571, 604, 604, 623, 623, 627, 627, 651, 651, 681, 681]}}, "density_of_states": {"bin_width_cm-1": 40, "percent_of_modes": [1, 8, 10, 10, 9, 9, 4, 2, 2, 2, 4, 4, 7, 8, 6, 8, 6, 1]}, "mean_frequency_cm-1": 335, "mean_frequency_by_element_cm-1": {"Bi": 110, "Cu": 283, "O": 428}, "debye_temperature_of_the_mean_frequency_K": 643, "widest_gap_cm-1": 7, "branch_groups": [{"branches": 32, "range_cm-1": [0, 318], "kinetic_energy_percent": {"Bi": 37, "O": 35, "Cu": 28}}, {"branches": 24, "range_cm-1": [325, 640], "kinetic_energy_percent": {"O": 91}}, {"branches": 4, "range_cm-1": [647, 704], "kinetic_energy_percent": {"O": 74, "Cu": 26}}], "zero_point_energy_meV_per_atom": 62.4, "vibrational_free_energy_meV_per_atom": {"50 K": 62, "100 K": 59, "200 K": 47, "298 K": 28, "600 K": -69, "1000 K": -253}, "vibrational_entropy_J_per_K_mol_atoms": {"50 K": 2.4, "100 K": 7.1, "200 K": 15.7, "298 K": 22.8, "600 K": 37.9, "1000 K": 50.0}, "isochoric_heat_capacity_J_per_K_mol_atoms": {"50 K": 4.4, "100 K": 9.3, "200 K": 15.7, "298 K": 19.4, "600 K": 23.2, "1000 K": 24.3}, "isochoric_specific_heat_at_298_K_J_per_g_K": 0.302, "mean_on_site_force_constant_N_per_m": {"Bi": 200, "Cu": 429, "O": 204}, "rms_displacement_along_one_axis_at_298_K_Å": {"Bi": 0.085, "Cu": 0.084, "O": 0.108}, "rms_displacement_along_one_axis_at_0_K_Å": {"Bi": 0.031, "Cu": 0.038, "O": 0.06}, "rms_displacement_by_axis_at_298_K_Å": {"Bi": {"a": 0.084, "b": 0.078, "c": 0.092}, "Cu": {"a": 0.083, "b": 0.072, "c": 0.096}, "O": {"a": 0.1, "b": 0.103, "c": 0.121}}}, "structure": {"cell": {"a": 8.892, "b": 6.124, "c": 5.299}, "sites": [["Bi", "4c", 0.1832, 0.25, 0.5123], ["Cu", "4a", 0, 0, 0], ["O", "4c", 0.4266, 0.25, 0.6507], ["O", "8d", 0.1701, 0.4963, 0.8163]], "relaxed_in": "r²SCAN", "starting_structure": "a calculated one from the Alexandria database"}, "ground_state": {"method": "r²SCAN", "program": "dft", "energy_above_hull_meV_per_atom": 28, "magnetic_order": "none"}, "notes_on_the_results": {"notes": ["The zone's boundary is listed only where a wave doubles the cell. The softest mode there has 71% of its kinetic energy on Bi, 16% on O and 13% on Cu, and moves the atoms mostly along c.", "The remaining notes are on the crystal's structure and ground state.", "The crystal's relaxation moved far from the starting structure."]}, "run_times": {"this_property": ["r²SCAN single point, 81 runs: from 14 s (20 atoms, 192 k-points) to 2.8 min (40 atoms, 96 k-points) on 16 vCPUs (AMD EPYC), summing to 2.0 h.", "r²SCAN DFPT permittivity and Born charges with their ground state (20 atoms, 90 k-points, further k-points of its own for the field's response): 30 s on 16 vCPUs (AMD EPYC).", "phonopy, phonon spectrum and thermal properties from given force constants (20 atoms): 8 s on 4 vCPUs (Intel Xeon).", "phonopy, phonon density of states from given force constants (20 atoms): 2 s on 4 vCPUs (Intel Xeon).", "phonopy, phonon dispersion from given force constants (20 atoms): 2 s on 4 vCPUs (Intel Xeon).", "Together these used 33 vCPU-hours."]}}